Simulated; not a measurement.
{"title": "The resistivity that dilute C adds to HfAl", "method": "Plane-wave PAW DFT in our DFT code, at 570 eV with a Fermi–Dirac smearing of 0.1 eV. In a small cell of 64 sites, r²SCAN relaxed each defect from one or more shaken starts with no symmetry, and the lowest end was searched for lower electronic and magnetic states in each functional but LAK, which is run without spin, and only where r²SCAN finds no moment. A moment that gains under 0.01 eV is dropped. That form, and up to two within 0.2 eV of it, were then relaxed with their symmetry held in a large cell of 192 sites at the crystal's own lattice, which chose between them. The resistivity is that of a lone defect in the infinite metal, to all orders in the large cell's self-consistent potential (on 3×3×3 k-points), and is averaged over its equivalent sites and orientations. One at.% is one defect for each 100 of the crystal's atoms. At the Hf site and the Al site, a separate search in that small cell began with the guest in holes beside the empty site, or in the place of an unlike neighbour that had moved onto it. A few of its lowest new ends were further starts, and were ranked in the large cell too. One is taken if it's lower by about 0.02 eV or more. At the Hf site and the Al site, a lower form of another sort, with the guest well off that site or a host atom off its own, is given separately, as a pair. Its gain is from the final runs, while the energies of the next lowest ends are the relaxations', so the two can differ. PBEsol, RPBE and LAK take the same structure, scaled to their own volume of the crystal. It's the cold, dilute limit, with no phonons, clusters or Kondo effect, and with no spin–orbit coupling unless that is named.", "our tests": "In our r²SCAN tests on about ten symmetric defects in six good metals, a denser mesh or a smearing of 0.04 eV changed the resistivity by at most 2%, and a cell of half the size by at most 4% (or 5% for one very weak scatterer). On 28 impurities' places, about twice as many fresh starts of the same kinds found nothing lower by more than about 0.01 eV, but other kinds of start often did. The functionals' spread is no bound on the error. Every guest between the sites also had a separate search, which began with it in a host atom's place. That found a lower form for about one in twelve, all in compounds, and their records give that form or tell of it. About half of all the guests between the sites also had a wider search in VASP, which led to a form lower than ours for about 4% of them, so some of the rest probably have one too. Where H, B, C, N, O, F, P, S, Cl or Ar stands for a host atom, it was also searched from farther off that site. That found a lower form or pair at about one site in five, as their records say. Other guests had that search only in a few roomy hosts. About 600 of the searched sites also had a wider search in VASP, which led to a still lower form or pair at about 4% of them, so some of the rest probably have one too.", "lab check": "This method passed its lab check on elemental metals. The main method differed from the measured residual resistivities of 67 solutes and vacancies, in 12 elemental metals, by 30% on average, where our limit for passing is 35%. The 6 vacancies were off by a factor of 1.6 on average (5 too high), and the 12 solutes in cobalt by a factor of 1.6 on average (11 too low). The worst was a magnetic solute, too low by a factor of 4.9 in r²SCAN, but within a quarter in three other functionals. The main method differed from 6 less certain values, among them Ru's only two, by a factor of 2.3 on average. We found no measurement for Rh, Ir or a compound.", "host": {"formula": "HfAl", "structure": "CrB type", "space group": "Cmcm (63)", "a, b and c in r²SCAN, Å": [3.251, 10.82, 4.271]}, "defects": [{"defect": "C between the sites", "the added resistivity in the dilute limit, in µΩ·cm per at.%, as a mean over directions": {"r²SCAN": 13.9, "PBEsol": 14.0, "RPBE": 14.1, "LAK": 14.0}, "the methods' range, as % of their mean": 1, "that resistivity along each axis, in r²SCAN": {"a": 7.94, "b": 18.5, "c": 15.3}, "that resistivity from the small cell, in r²SCAN": {"relaxed": 13.8, "relaxed, with spin–orbit coupling": 14.5}, "the relaxed defect, in r²SCAN": {"nearest atoms' distances from it, Å (and those of their sites in the perfect crystal)": ["2 Al at 2.08 (2.07)", "2 Hf at 2.22 (2.15)", "2 Hf at 2.27 (2.29)"], "largest move of a host atom, Å": 0.07, "swelling of the crystal at a fixed number of sites, Å³, from the stress": 3.4}, "search": {"starts": 7, "of which ended in this form": 5, "next lowest ends, in r²SCAN": [{"eV higher, in the small cell": 1.52, "nearest atoms": {"Al": 4, "Hf": 2}, "shortest distance, Å": 2.1}]}}, {"defect": "C beside a vacancy on the Hf site", "the added resistivity in the dilute limit, in µΩ·cm per at.%, as a mean over directions": {"r²SCAN": 48.2, "PBEsol": 50.2, "RPBE": 48.8, "LAK": 46.1}, "the methods' range, as % of their mean": 8, "that resistivity along each axis, in r²SCAN": {"a": 20.8, "b": 71.8, "c": 52.1}, "that resistivity from the small cell, in r²SCAN": {"relaxed": 47.0, "with the host's atoms left on their sites": 46.0, "relaxed, with spin–orbit coupling": 48.1}, "the relaxed defect, in r²SCAN": {"nearest atoms' distances from it, Å (and those of their sites in the perfect crystal)": ["1 Al at 2.03 (2.06)", "1 Al at 2.14 (2.09)", "2 Hf at 2.19 (2.16)", "1 Hf at 2.22 (2.29)"], "largest move of a host atom, Å": 0.21, "distance from the site's middle, Å": 2.26, "swelling of the crystal at a fixed number of sites, Å³, from the stress": -0.4}, "search": {"starts": 7, "of which ended in this form": 2, "next lowest ends, in r²SCAN": [{"eV higher, in the small cell": 0.26, "nearest atoms": {"Al": 2, "Hf": 3}, "shortest distance, Å": 2.05}, {"eV higher, in the small cell": 0.8, "nearest atoms": {"Al": 3, "Hf": 3}, "shortest distance, Å": 2.04}, {"eV higher, in the small cell": 0.81, "nearest atoms": {"Al": 3, "Hf": 3}, "shortest distance, Å": 2.04}]}, "doubts": ["Some of these results are doubtful; see the notes after them."], "notes_on_the_results": {"doubts": ["In r²SCAN it's only metastable, since the same atoms are 0.24 eV lower as a pair: C at a vacancy of Al, near Al on the Hf site."]}}, {"defect": "C off the middle of the Al site", "the added resistivity in the dilute limit, in µΩ·cm per at.%, as a mean over directions": {"r²SCAN": 45.1, "PBEsol": 46.2, "RPBE": 45.8, "LAK": 43.3}, "the methods' range, as % of their mean": 6, "that resistivity along each axis, in r²SCAN": {"a": 16.2, "b": 63.6, "c": 55.4}, "that resistivity from the small cell, in r²SCAN": {"relaxed": 41.0, "with the host's atoms left on their sites": 14.2, "relaxed, with spin–orbit coupling": 42.3}, "the relaxed defect, in r²SCAN": {"nearest atoms' distances from it, Å (and those of their sites in the perfect crystal)": ["1 Hf at 2.23 (2.05)", "4 Hf at 2.33 (2.69)"], "largest move of a host atom, Å": 0.4, "distance from the site's middle, Å": 0.84, "swelling of the crystal at a fixed number of sites, Å³, from the stress": -4.9}, "search": {"starts": 7, "of which ended in this form": 5, "next lowest ends, in r²SCAN": [{"eV higher, in the small cell": 0.59, "nearest atoms": {"Al": 1, "Hf": 4}, "shortest distance, Å": 2.06}, {"eV higher, in the small cell": 1.07, "nearest atoms": {"Al": 1, "Hf": 5}, "shortest distance, Å": 2.09}]}, "doubts": ["Some of these results are doubtful; see the notes after them."], "notes_on_the_results": {"doubts": ["In r²SCAN it's only metastable, since the same atoms are 0.42 eV lower as a pair: C in a hole 2.1 Å from a vacancy on the Al site."]}}], "lower pairs": [{"defect": "C at a vacancy of Al, near Al on the Hf site", "the added resistivity in the dilute limit, in µΩ·cm per at.%, as a mean over directions": {"r²SCAN": 56.4, "PBEsol": 58.6, "RPBE": 57.5, "LAK": 53.9}, "the methods' range, as % of their mean": 8, "its energy less that of C beside a vacancy on the Hf site, which has the same atoms, eV": {"r²SCAN": -0.24, "PBEsol": -0.29, "RPBE": -0.21}, "that resistivity along each axis, in r²SCAN": {"a": 23.6, "b": 78.9, "c": 66.7}, "that resistivity from the small cell, in r²SCAN": {"relaxed": 55.5, "relaxed, with spin–orbit coupling": 57.5}, "the relaxed defect, in r²SCAN": {"nearest atoms' distances from it, Å (and those of their sites in the perfect crystal)": ["1 Al at 2.08 (2.13)", "1 Hf at 2.18 (2.15)", "1 Hf at 2.18 (2.16)", "1 Hf at 2.19 (2.24)", "1 Hf at 2.33 (2.33)"], "largest move of a host atom, Å": 2.95, "distance from the site's middle, Å": 3.84, "its distance from the nearest site, which is Al's, Å": 2.02, "host atoms that moved over 1 Å": ["Al by 2.95 Å, to 0.28 Å from the nearest site, which is Hf's"], "swelling of the crystal at a fixed number of sites, Å³, from the stress": -4.8}, "search": {"starts": 9, "of which ended in this form": 1, "next lowest ends, in r²SCAN": [{"eV higher, in the large cell": 0.0, "nearest atoms": {"Al": 1, "Hf": 4}, "shortest distance, Å": 2.08}, {"eV higher, in the large cell": 0.24, "nearest atoms": {"Al": 2, "Hf": 3}, "shortest distance, Å": 2.03}]}, "doubts": ["Some of these results are doubtful; see the notes after them."], "notes_on_the_results": {"doubts": ["In r²SCAN the pair is hardly bound, if at all, as its energy is +0.03 eV against two separate defects, C between the sites and a vacancy on the Hf site.", "Another form lies within 0.04 eV, and may be the real one."]}}, {"defect": "C in a hole 2.1 Å from a vacancy on the Al site", "the added resistivity in the dilute limit, in µΩ·cm per at.%, as a mean over directions": {"r²SCAN": 31.7, "PBEsol": 32.6, "RPBE": 32.5, "LAK": 30.8}, "the methods' range, as % of their mean": 6, "its energy less that of C off the middle of the Al site, which has the same atoms, eV": {"r²SCAN": -0.42, "PBEsol": -0.26, "RPBE": -0.36}, "that resistivity along each axis, in r²SCAN": {"a": 13.8, "b": 43.2, "c": 38.0}, "that resistivity from the small cell, in r²SCAN": {"relaxed": 31.1, "with the host's atoms left on their sites": 30.3, "relaxed, with spin–orbit coupling": 32.3}, "the relaxed defect, in r²SCAN": {"nearest atoms' distances from it, Å (and those of their sites in the perfect crystal)": ["1 Al at 2.09 (2.11)", "2 Hf at 2.18 (2.16)", "1 Hf at 2.20 (2.25)", "1 Hf at 2.31 (2.29)"], "largest move of a host atom, Å": 0.06, "distance from the site's middle, Å": 2.06, "swelling of the crystal at a fixed number of sites, Å³, from the stress": -0.1}, "search": {"starts": 8, "of which ended in this form": 1, "next lowest ends, in r²SCAN": [{"eV higher, in the large cell": 0.41, "nearest atoms": {"Hf": 5}, "shortest distance, Å": 2.23}]}}], "where it sits": {"about": "Each place's energy over the lowest one's, in eV, with any host atom that it replaces returned to the crystal. Vibrations are left out, and this doesn't say how much dissolves. Those of the lower pairs that have a displaced host atom are left out of all this, and can be the lowest near a bound. The energies depend on the host's chemical potentials, and are given at the two outer bounds, where one of its own point defects costs nothing. A compound that forms a second phase first can stop an eV or more short of either. A functional is left out if those defects lack it, or if in it they would form by themselves. A place that is lowest at both bounds is lowest at any composition, and otherwise these don't settle it.", "at the bound that is rich in Hf": {"between the sites": {"r²SCAN": 0.0, "PBEsol": 0.0, "RPBE": 0.0}, "beside a vacancy on the Hf site": {"r²SCAN": 3.97, "PBEsol": 3.87, "RPBE": 3.54}, "off the middle of the Al site": {"r²SCAN": 1.76, "PBEsol": 1.77, "RPBE": 1.56}, "in a hole 2.1 Å from a vacancy on the Al site": {"r²SCAN": 1.34, "PBEsol": 1.51, "RPBE": 1.2}}, "at the bound that is rich in Al": {"between the sites": {"r²SCAN": 0.0, "PBEsol": 0.0, "RPBE": 0.0}, "beside a vacancy on the Hf site": {"r²SCAN": 2.64, "PBEsol": 2.71, "RPBE": 2.36}, "off the middle of the Al site": {"r²SCAN": 3.09, "PBEsol": 2.93, "RPBE": 2.74}, "in a hole 2.1 Å from a vacancy on the Al site": {"r²SCAN": 2.67, "PBEsol": 2.67, "RPBE": 2.38}}, "halfway between those": {"between the sites": {"r²SCAN": 0.0, "PBEsol": 0.0, "RPBE": 0.0}, "beside a vacancy on the Hf site": {"r²SCAN": 3.3, "PBEsol": 3.29, "RPBE": 2.95}, "off the middle of the Al site": {"r²SCAN": 2.42, "PBEsol": 2.35, "RPBE": 2.15}, "in a hole 2.1 Å from a vacancy on the Al site": {"r²SCAN": 2.01, "PBEsol": 2.09, "RPBE": 1.79}}}, "series": ["The resistivity of C between the sites in conductors for wiring", "The resistivity of foreign atoms between the sites of HfAl", "The resistivity of C in place of an atom in conductors for wiring", "The resistivity of foreign atoms on the Hf site of HfAl", "The resistivity of foreign atoms on the Al site of HfAl", "The resistivity of C paired with a vacancy or a displaced atom in conductors for wiring"], "structures, in r²SCAN": {"crystal": {"primitive vectors, Å": [[3.2514, 0.0, 0.0], [0.0, 0.0, 4.271], [1.6257, -5.4098, 0.0]], "atoms, Å": ["Hf 1.6257 -3.6478 1.0678", "Hf 3.2514 -1.762 3.2033", "Al 1.6257 -0.7598 1.0678", "Al 3.2514 -4.6501 3.2033"], "supercell, in primitive vectors": [[4, 2, -2], [-4, 2, 2], [2, -2, 2]]}, "C between the sites": {"place in the crystal, Å": [1.626, -3.372, 3.203], "nearest atoms, from there": ["C 0 0 0", "Al 1.66 -1.254 0", "Al -1.66 -1.254 0", "Hf 0 -0.296 -2.2", "Hf 0 -0.296 2.2", "Hf 1.608 1.596 0", "Hf -1.608 1.596 0", "Al 0 2.641 -2.164", "Al 0 2.641 2.164", "Hf 0 -3.838 0", "Al -1.619 -2.796 2.145", "Al 1.619 -2.796 -2.145", "Al 1.619 -2.796 2.145", "Al -1.619 -2.796 -2.145", "Hf -3.28 -0.279 2.165", "Hf 3.28 -0.279 -2.165", "Hf 3.28 -0.279 2.165", "Hf -3.28 -0.279 -2.165", "Al 0 4.112 0", "Al -3.259 2.607 2.137", "Al 3.259 2.607 -2.137", "Al 3.259 2.607 2.137", "Al -3.259 2.607 -2.137", "Al 1.663 -1.286 4.29", "Al 1.663 -1.286 -4.29", "Al -1.663 -1.286 4.29", "Al -1.663 -1.286 -4.29"]}, "C beside a vacancy on the Hf site": {"place in the crystal, Å": [1.626, -3.648, 1.068], "nearest atoms, from there": ["C 1.605 1.596 0", "Al -1.43 -0.948 -2.073", "Al -1.43 -0.948 2.073", "Al -0.065 2.742 0", "Al 1.483 -1.003 2.132", "Al 1.483 -1.003 -2.132", "Al 1.517 -2.516 0", "Al -1.525 -2.518 0", "Hf 3.167 0.016 0", "Hf -3.24 -0.005 0", "Hf 1.634 1.893 2.17", "Hf 1.634 1.893 -2.17", "Hf -1.683 1.912 -2.236", "Hf -1.683 1.912 2.236", "Hf 0.003 -3.584 -2.206", "Hf 0.003 -3.584 2.206", "Al -3.199 2.869 0", "Hf -0.008 -0.004 4.351", "Hf -0.008 -0.004 -4.351", "Al 3.317 2.882 0", "Al 0.013 4.381 -2.131", "Al 0.013 4.381 2.131", "Al 0.002 2.891 4.297", "Al 0.002 2.891 -4.297", "Hf -3.218 -3.484 -2.098", "Hf -3.218 -3.484 2.098"]}, "C off the middle of the Al site": {"place in the crystal, Å": [1.626, -0.76, 1.068], "nearest atoms, from there": ["C 0 -0.838 0", "Hf 1.524 -0.906 1.765", "Hf 1.524 -0.906 -1.765", "Hf -1.524 -0.906 -1.765", "Hf -1.524 -0.906 1.765", "Al 0 1.561 -2.112", "Al 0 1.561 2.112", "Hf 1.66 2.481 0", "Hf -1.66 2.481 0", "Hf 0 -3.068 0", "Al 3.486 0.038 0", "Al -3.486 0.038 0", "Al 0 -0.026 4.171", "Al 0 -0.026 -4.171", "Al 3.263 1.519 2.122", "Al -3.263 1.519 -2.122", "Al -3.263 1.519 2.122", "Al 3.263 1.519 -2.122", "Hf 3.332 -2.893 0", "Hf -3.332 -2.893 0", "Al 1.689 -3.865 2.118", "Al 1.689 -3.865 -2.118", "Al -1.689 -3.865 -2.118", "Al -1.689 -3.865 2.118", "Hf 0 4.41 -2.131", "Hf 0 4.41 2.131"]}, "C at a vacancy of Al, near Al on the Hf site": {"place of the site that lost its atom, Å": [1.626, -3.648, 1.068], "nearest atoms, from there": ["Al -0.03 0.269 -0.052", "Al 1.412 -0.999 2.112", "Al -1.467 -0.991 2.12", "Al -1.579 -0.987 -2.107", "Al 1.44 -2.466 -0.052", "Al -1.486 -2.533 0.005", "Al 0 2.952 0.002", "Hf 3.177 -0.061 0.025", "Hf -3.2 -0.03 0.032", "Hf -1.587 1.869 -2.134", "Hf 1.643 1.84 -2.131", "Hf 1.602 1.887 2.127", "Hf -1.617 1.88 2.126", "C 3.182 0.28 -2.127", "Hf -0.012 -3.619 -2.201", "Hf -0.005 -3.604 2.226", "Hf -0.011 0.009 -4.321", "Al -3.227 2.88 -0.008", "Al 3.228 2.908 0.02", "Hf -0.007 -0.009 4.377", "Al 0.02 4.409 -2.145", "Al -0.007 4.415 2.147", "Hf 3.193 -3.465 2.084", "Al -0.007 2.88 4.273", "Al 0.016 2.887 -4.274", "Al 1.589 -2.48 -4.24", "Hf -3.217 -3.476 2.084", "Hf 3.222 -0.034 -4.286", "Al 4.862 -0.948 -2.128", "Hf 4.87 1.884 -2.129"]}, "C in a hole 2.1 Å from a vacancy on the Al site": {"place of the site that lost its atom, Å": [1.626, -0.76, 1.068], "nearest atoms, from there": ["C -1.592 -1.303 0", "Al 0.044 1.484 -2.105", "Al 0.044 1.484 2.105", "Hf -0.029 -2.847 0", "Hf -1.603 -0.961 -2.151", "Hf -1.603 -0.961 2.151", "Hf 1.642 -0.993 2.129", "Hf 1.642 -0.993 -2.129", "Hf -1.601 2.512 0", "Hf 1.639 2.525 0", "Al -3.261 -0.053 0", "Al 3.304 0.007 0", "Al -3.236 1.511 -2.133", "Al -3.236 1.511 2.133", "Al 3.239 1.522 2.132", "Al 3.239 1.522 -2.132", "Al 0.043 0.016 4.273", "Al 0.043 0.016 -4.273", "Hf 3.217 -2.856 0", "Hf -3.264 -2.899 0", "Al 1.611 -3.881 2.137", "Al 1.611 -3.881 -2.137", "Al -1.626 -3.916 -2.161", "Al -1.626 -3.916 2.161", "Hf -0.002 4.393 -2.13", "Hf -0.002 4.393 2.13"]}}, "run_times": ["r²SCAN relaxation of the perfect crystal in our DFT code (4 atoms): 24 s on 8 vCPUs (AMD EPYC).", "r²SCAN relaxations from several starts, without symmetry, in our DFT code, 6 runs (64 to 65 atoms): 506 to 3,764 s each on 16 vCPUs (AMD EPYC, Intel Xeon).", "r²SCAN search for lower electronic states in our DFT code, 4 runs (64 to 65 atoms): 636 to 1,294 s each on 16 vCPUs (Intel Xeon, Intel Xeon 6975P-C).", "PBEsol stresses of the perfect crystal, for its volume, in our DFT code (4 atoms): 81 s on 8 vCPUs (AMD EPYC).", "PBEsol search for lower electronic states in our DFT code, 4 runs (64 to 65 atoms): 292 to 671 s each on 16 vCPUs (AMD EPYC, Intel Xeon, Intel Xeon 6975P-C).", "RPBE stresses of the perfect crystal, for its volume, in our DFT code (4 atoms): 79 s on 8 vCPUs (AMD EPYC).", "RPBE search for lower electronic states in our DFT code, 4 runs (64 to 65 atoms): 237 to 704 s each on 16 vCPUs (AMD EPYC, Intel Xeon, Intel Xeon 6975P-C).", "r²SCAN relaxation in our DFT code, in which at least one calculation stopped for want of memory, 6 runs: 148 to 1,658 s each on 16 vCPUs (AMD EPYC, AMD EPYC 9755, Intel Xeon).", "r²SCAN relaxation in our DFT code, 6 runs (192 to 193 atoms): 32 to 44 s each on one H100.", "r²SCAN residual resistivity in our DFT code, 10 runs (64 to 193 atoms): 87 to 1,504 s each on 16 vCPUs (AMD EPYC, AMD EPYC 9R45, Intel Xeon, Intel Xeon Platinum 8488C).", "PBEsol residual resistivity in our DFT code, 2 runs (192 to 193 atoms): 694 to 893 s each on 16 vCPUs (Intel Xeon 6975P-C).", "RPBE residual resistivity in our DFT code, 2 runs (192 to 193 atoms): 758 to 882 s each on 16 vCPUs (AMD EPYC 9755, Intel Xeon 6975P-C).", "LAK stresses of the perfect crystal, for its volume, in our DFT code (4 atoms): 68 s on 8 vCPUs (AMD EPYC).", "LAK residual resistivity in our DFT code, in which at least one calculation stopped for want of memory, 5 runs: 132 to 397 s each on 16 vCPUs (AMD EPYC, Intel Xeon, Intel Xeon 6975P-C).", "LAK residual resistivity in our DFT code, 5 runs (192 to 193 atoms): 32 to 46 s each on one H100.", "r²SCAN+SOC residual resistivity in our DFT code, in which at least one calculation stopped for want of memory, 5 runs: 100 to 760 s each on 16 vCPUs (AMD EPYC, AMD EPYC 9R45, Intel Xeon 6975P-C).", "r²SCAN+SOC residual resistivity in our DFT code, 5 runs (64 to 65 atoms): 30 to 46 s each on one H100.", "r²SCAN single point on the perfect supercell in our DFT code, 2 runs (64 to 192 atoms): 29 to 251 s each on 16 vCPUs (AMD EPYC, AMD EPYC 9755).", "PBEsol single point on the perfect supercell in our DFT code (192 atoms): 100 s on 16 vCPUs (Intel Xeon 6975P-C).", "RPBE single point on the perfect supercell in our DFT code (192 atoms): 181 s on 16 vCPUs (AMD EPYC 9755).", "r²SCAN stresses of the perfect crystal, for its volume, in our DFT code (4 atoms): 77 s on 8 vCPUs (AMD EPYC).", "r²SCAN residual resistivity in our DFT code, in which at least one calculation stopped for want of memory, 3 runs: 152 to 635 s each on 16 vCPUs (AMD EPYC, Intel Xeon 6975P-C).", "r²SCAN residual resistivity in our DFT code, 3 runs (192 atoms): 35 to 47 s each on one H100.", "PBEsol residual resistivity in our DFT code, in which at least one calculation stopped for want of memory, 3 runs: 111 to 536 s each on 16 vCPUs (AMD EPYC, Intel Xeon 6975P-C).", "PBEsol residual resistivity in our DFT code, 3 runs (192 atoms): 27 to 33 s each on one H100.", "RPBE residual resistivity in our DFT code, in which at least one calculation stopped for want of memory, 3 runs: 103 to 182 s each on 16 vCPUs (Intel Xeon, Intel Xeon 6975P-C).", "RPBE residual resistivity in our DFT code, 3 runs (192 atoms): 32 to 36 s each on one H100.", "r²SCAN search for lower electronic states in our DFT code, in which at least one calculation stopped for want of memory: 501 s on 16 vCPUs (Intel Xeon 6975P-C).", "r²SCAN search for lower electronic states in our DFT code (64 atoms): 37 s on one H100.", "PBEsol search for lower electronic states in our DFT code, in which at least one calculation stopped for want of memory: 376 s on 16 vCPUs (Intel Xeon).", "PBEsol search for lower electronic states in our DFT code (64 atoms): 24 s on one H100.", "RPBE search for lower electronic states in our DFT code, in which at least one calculation stopped for want of memory: 262 s on 16 vCPUs (Intel Xeon).", "RPBE search for lower electronic states in our DFT code (64 atoms): 25 s on one H100."]}